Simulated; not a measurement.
{"formula": "BiInS3", "space_group": "P2_1/m", "property": "refractive index and optical absorption", "method": {"name": "r²SCAN+rVV10 by independent particles, moved to HSE06's gap, without excitons, local fields, phonons or spin–orbit coupling", "program": "dft", "known_error": "In our tests on 54 crystals with direct gaps over 1.2 eV, it missed the refractive index measured below the gap by 3% on average, while Abbe numbers were about a quarter too high, and absorption near the edge was often only half the measured."}, "notes": ["If p, d or f levels of Bi form a band edge, spin–orbit coupling mixes them, which can brighten a weak or forbidden transition, though not one that parity forbids, and can shrink the spread between polarisations.", "The onsets share the error of HSE06's gap. In our tests on 56 compounds of Tl, Pb or Bi, HSE06 without spin–orbit coupling missed the measured gap by 0.5 eV on average, and was usually too wide.", "Coordinates of k are in the reciprocal axes of the conventional cell.", "The remaining notes are on the crystal's structure and ground state.", "Without spin–orbit coupling, the gap in r²SCAN+rVV10 of a compound of Pb, Bi or Po can be far wider than the real one, as it is in PbTe and Bi₂Te₃.", "With spin–orbit coupling a gap in r²SCAN+rVV10 is usually too narrow, so it needn't be nearer the real one than the gap without."], "caution": "Some of these results are doubtful; see the notes after them.", "values": {"refractive_index_at_long_wavelengths": 3.02, "electronic_permittivity": 9.09, "refractive_index_at_589_nm": 3.46, "refractive_index_at_589_nm_by_polarisation": {"at 21° from a": 3.27, "along b": 3.44, "at 18° from c": 3.65}, "birefringence_at_long_wavelengths": 0.243, "birefringence_at_589_nm": 0.388, "abbe_number": null, "onset_of_direct_absorption_at_1_per_μm_eV": 2.35, "onset_above_band_gap_eV": 0.39, "onset_of_direct_absorption_at_10_per_μm_eV": 2.7, "direct_absorption_at_589_nm_per_μm": 0, "efficiency_of_an_ideal_solar_cell_0.5_μm_thick_by_direct_absorption_percent": 13.5}, "structure": {"cell": {"a": 6.536, "b": 3.887, "c": 9.791, "beta": 92.63}, "sites": [["Bi", "2e", 0.1094, 0.25, 0.3512], ["In", "2e", 0.7438, 0.25, 0.9946], ["S", "2e", 0.0715, 0.25, 0.8511], ["S", "2e", 0.4267, 0.25, 0.1474], ["S", "2e", 0.7481, 0.25, 0.48]], "relaxed_in": "r²SCAN+rVV10", "starting_structure": "a calculated one from the Materials Project"}, "ground_state": {"method": "r²SCAN+rVV10", "program": "dft", "energy_above_hull_meV_per_atom": 29, "magnetic_order": "none"}, "notes_on_the_results": {"notes": ["Every transition is moved up by 0.39 eV, which makes the least direct gap 2.17 eV, as in HSE06. The band gap in HSE06 is 1.97 eV, and without phonons nothing is absorbed between the two.", "The transition across r²SCAN+rVV10's least direct gap, at a point near k = (0.04, 0, 0.44), is weak: its Kane energy 2|p|²/m is 0.37 eV, as a mean over polarisations. The first transition at that point whose mean Kane energy is 1 eV or more lies 0.24 eV higher.", "Some polarisation reaches 1 per μm at 2.23 eV, and at 2.46 eV all of them do, a spread of 0.23 eV. The first polarisation lies nearly perpendicular to the ab plane and the last along b, 90° apart.", "Up to 9 eV, the mean ε₂, smoothed, has a peak of 16 at 4.4 eV.", "The mean index rises by 0.5745 from 656 to 486 nm, for an Abbe number of 4.3, which doesn't count, since the crystal absorbs at or near those wavelengths.", "Sunlight (AM1.5G) offers 15.3 mA/cm² above the band gap of 1.97 eV, of which a film 500 nm thick on a mirror, with no reflection at its front, absorbs 8.9 by direct transitions. With only the radiative loss of a perfect absorber with that gap, a film's efficiency would be 13.5%.", "Spin–orbit coupling, which is left out, narrows the least direct gap by 0.64 eV, and may move the onsets by as much. The absorption at 589 nm could then be much stronger. A solar cell's efficiency could be far from this one.", "The remaining notes are on the crystal's structure and ground state.", "The crystal lies 29 meV per atom above another structure of this formula, one built by analogy with a form of InSbS₃, in space group Pnma."]}, "run_times": {"this_property": ["HSE06 single point with band energies (10 atoms, 36 k-points, bands at 5 k-points): 77 s on 16 vCPUs (AMD EPYC).", "r²SCAN+rVV10 single point with independent-particle optics, 2 runs (10 atoms, 60 k-points): 14 s (1 k-point for the optics, 18 empty bands) and 3.6 min (46 empty bands) on 4 vCPUs (AMD EPYC).", "Together these used 36 vCPU-minutes."]}}